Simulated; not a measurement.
{"formula": "MgCuP", "space_group": "Pnma", "property": "point defect", "of": {"defect": "S on P's site"}, "method": {"name": "r²SCAN supercell at one k-point, searched from several starting structures in PBEsol, corrected for its size, and set against HSE06's band edges", "program": "VASP 6.6.1, with our DFT code for the band edges and the permittivity, and pydefect 0.10.1 for the correction", "known_error": "Twenty donors' levels were 0.15 eV from measured ones on average, but the seven deeper than 0.1 eV were 0.4 off and the worst 1.4; formation energies were 0.5 eV off for Schottky and Frenkel pairs, nearly all in halides, and a like calculation of neutral oxygen vacancies was 0.8 eV off."}, "notes": ["Charges from +1 to −1 were calculated, in a supercell of 48 atoms whose images lie 9.6 Å apart. There, at one mean-value k-point, away from Γ, VASP relaxed eight defect structures with PBEsol, and then, with r²SCAN, the best at each charge that the defect held. A relaxation stops, often at its first step in the second functional, once it is predicted to gain under 4 meV more in the first or 8 meV in the second, and that gain is counted. One that runs out of steps may have up to 50 meV left. The size correction (after Kumagai and Oba) uses a static permittivity of 20 to 23 by axis.", "Aligned by the mean electrostatic potential, HSE06's valence-band top lies 0.41 eV below r²SCAN's, and its conduction-band bottom 0.12 eV below r²SCAN's, whose gap is 0.21 eV with the supercell's settings. Unless it is said below, a deep level stays put while those edges move, so its depth changes by that edge's shift.", "Only the nearest neighbours are listed, so longer bonds may be left out."], "caution": "Some of these results are doubtful; see the notes after them.", "structure": {"cell": {"a": 6.494, "b": 3.824, "c": 7.089}, "sites": [["Mg", "4c", 0.0311, 0.25, 0.1802], ["Cu", "4c", 0.1253, 0.25, 0.5615], ["P", "4c", 0.2537, 0.25, 0.8785]], "relaxed_in": "r²SCAN", "starting_structure": "a calculated one from the Materials Project"}, "values": {"host_band_gap_eV": 0.49, "stable_charges": [1, 0], "further_charges_may_be_stable": true, "transition_levels": [{"charges": "+1/0", "above_valence_band_eV": 0.48, "below_conduction_band_eV": 0.01, "kind": "shallow donor"}], "formation_energy_with_fermi_level_at_valence_band_top_eV": {"+1": 1.23, "0": 1.72}, "formation_energy_with_fermi_level_in_mid_gap_eV": 1.48, "growth_for_these_energies": {"favours_the_defect": "most", "chemical_potentials_from_elements_at_0_K_eV": {"S": -2.3, "P": -0.48}, "in_equilibrium_with": ["elemental Cu", "solid MgS from the Materials Project"]}}, "ground_state": {"method": "r²SCAN", "program": "our DFT code", "energy_above_hull_meV_per_atom": 0, "magnetic_order": "none"}, "notes_on_the_results": {"notes": ["The level (+1/0) is shallow: no deeper state of its electron was found by a search that began in PBEsol, and a hydrogen-like model with a calculated band mass of 0.34 free-electron masses binds it by under 0.01 eV.", "At a charge of +1, it has 4 Cu at 2.47 to 2.76 Å and 5 Mg at 2.59 to 2.80 Å, where P had 4 Cu at 2.40 to 2.45 Å and 5 Mg at 2.58 to 2.75 Å.", "At a charge of −1 the extra electrons spread widely from each of the search's usual starting structures that settled in PBEsol, whose conduction band lies too low. So four distorted starting structures were relaxed again at a k-point where that band lies 0.62 eV higher. None gave a settled structure with those electrons localised in the gap. A DX centre isn't ruled out.", "The remaining notes are on the crystal's structure and ground state.", "In r²SCAN, a gap as narrow as this crystal's is often half the real one, or less."]}, "run_times": {"this_property": ["Our DFT code, r²SCAN single point (12 atoms, 54 k-points): 8 s on 4 vCPUs (AMD EPYC).", "Our DFT code, HSE06 single point with band energies (12 atoms, 108 k-points, bands at 3 k-points): 89 s on 16 vCPUs (AMD EPYC).", "Our DFT code, r²SCAN single point with band energies (12 atoms, 108 k-points, bands at 4 k-points): 9 s on 4 vCPUs (AMD EPYC).", "Our DFT code, r²SCAN DFPT Γ-point phonons, permittivity and Born charges with their ground state (12 atoms, 128 k-points, 432-point k-mesh for the density and further k-points of its own for the field's response): 1.9 min on 16 vCPUs (AMD EPYC).", "pydefect, finite-size charge corrections, 7 runs: 2 to 3 s each on 4 vCPUs, summing to 17 s.", "Its runs, timed or not, include those on the perfect crystal, and any on an element, but not those behind its hull of competing phases."]}}